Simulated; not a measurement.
{"formula": "Y2Zr4Zn3N3", "space_group": "C2/c", "property": "electric field gradients and quadrupole couplings", "method": {"name": "r²SCAN", "program": "dft", "known_error": "In our tests on 74 crystals, 83 quadrupole couplings of various elements lay typically 10% from the measured ones, and within 25% four times in five, though small ones can be far off."}, "notes": ["The gradients are for atoms at rest. Vzz is the tensor's principal value of largest size. A coupling is the size of eQVzz/h, for the isotope's tabulated quadrupole moment Q (Stone, IAEA, INDC(NDS)-0833, 2021). A site's number counts its element's sites in the structure's order."], "caution": "Some of these results are doubtful; see the notes after them.", "structure": {"cell": {"a": 9.907, "b": 5.733, "c": 14.667, "beta": 103.22}, "sites": [["Y", "8f", 0.0446, 0.0824, 0.8888], ["Zr", "8f", 0.1104, 0.41, 0.0824], ["Zr", "8f", 0.2258, 0.4183, 0.4175], ["Zn", "4e", 0, 0.4349, 0.25], ["Zn", "8f", 0.2389, 0.1543, 0.2506], ["N", "4c", 0.25, 0.25, 0], ["N", "8f", 0.0836, 0.2511, 0.5001]], "relaxed_in": "r²SCAN", "starting_structure": "a calculated one from the Open Quantum Materials Database"}, "values": {"sites": {"Y": {"Vzz_1e21_V_per_m2": 4.99, "asymmetry": 0.09}, "Zr1": {"Vzz_1e21_V_per_m2": 0.85, "asymmetry": 0.89, "isotope": "91Zr", "quadrupole_coupling_size_MHz": 3.62, "highest_NQR_line_MHz": 0.977}, "Zr2": {"Vzz_1e21_V_per_m2": 0.88, "asymmetry": 0.88, "isotope": "91Zr", "quadrupole_coupling_size_MHz": 3.73, "highest_NQR_line_MHz": 1.01}, "Zn1": {"Vzz_1e21_V_per_m2": -7.76, "asymmetry": 0.19, "isotope": "67Zn", "quadrupole_coupling_size_MHz": 22.9, "highest_NQR_line_MHz": 6.82}, "Zn2": {"Vzz_1e21_V_per_m2": -7.63, "asymmetry": 0.21, "isotope": "67Zn", "quadrupole_coupling_size_MHz": 22.5, "highest_NQR_line_MHz": 6.69}, "N1": {"Vzz_1e21_V_per_m2": 1.26, "asymmetry": 0.09, "Vzz_axis": "towards a neighbouring Y", "isotope": "14N", "quadrupole_coupling_size_MHz": 0.622, "highest_NQR_line_MHz": 0.481}, "N2": {"Vzz_1e21_V_per_m2": -1.05, "asymmetry": 0.13, "Vzz_axis": "towards a neighbouring Zr", "isotope": "14N", "quadrupole_coupling_size_MHz": 0.518, "highest_NQR_line_MHz": 0.405}}}, "ground_state": {"method": "r²SCAN", "program": "dft", "energy_above_hull_meV_per_atom": 63, "magnetic_order": "none"}, "notes_on_the_results": {"notes": ["By Löwdin's projections, N1's p orbital along the axis of Vzz holds 1.39 electrons, and the two across it 1.40 each on average; N2's p orbital along the axis of Vzz holds 1.41 electrons, and the two across it 1.39 each on average. These counts move charge from anions to cations, so they compare only between sites with like neighbours, and to about 0.03 electron. In our tests an imbalance of under 0.2 electron followed the gradient poorly.", "At Y, Zr1, Zr2, Zn1 and Zn2, a coarser mesh of k-points may change the gradient by up to a quarter, or by 0.04 × 10²¹ V/m² where it is small.", "Where the asymmetry is near 1, Vzz's sign and axis say little."]}, "run_times": {"this_property": ["r²SCAN single point with electric field gradients, 2 runs (24 atoms): 30 s (484 k-points) and 32 s (243 k-points) on 16 vCPUs.", "r²SCAN single point (24 atoms, 243 k-points): 59 s on 16 vCPUs (Intel Xeon).", "Together these used 32 vCPU-minutes."]}}